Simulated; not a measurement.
{"property": "adsorption energy", "adsorbate": "AlEt3", "adsorbate_name": "triethylaluminium", "adsorbate_formula": "C6H15Al", "surface": "a free monolayer of WS₂", "series": ["Adsorption of compounds of Al on a free monolayer of WS₂, changing the ligands", "Adsorption of AlEt3 on layered materials, changing the material"], "definition": "The energy of the slab with one adsorbate, less those of the relaxed clean slab and the free adsorbate, so that a negative one means binding. It has no zero-point, thermal or spin–orbit term.", "method": "Plane-wave PAW DFT, with a dipole correction and Gaussian smearing of 0.01 eV, extrapolated to none. r²SCAN+rVV10 relaxed the slabs at a cutoff of 570 eV with a shifted 2×2 mesh. rev-vdW-DF2, RPBE-D3, HSE06-D3 and ωB97M-V are self-consistent single points on those structures, at 510 eV (570 for ωB97M-V). D3 is the dftd3 library's, with zero damping for RPBE and Becke–Johnson damping for HSE06. The free adsorbate is in a box, at Γ, relaxed from a conformer that the learned potential OrbMol chose. The DFT code's cutoffs are the middle of a smooth edge, and its single points have its search for lower electronic states. The slab's runs have no spin, and that with the adsorbate was tested for a magnetic state.", "slab": "The sheet has the bulk crystal's lattice, and one atom is held so that it can't drift. Its cell has 32 S and 16 W, and one adsorbate on one side, which is 0.72 per nm².", "search": "The learned potential PET-MAD with D3 and another learned potential proposed poses from 240 starts and 48 further moves. DFT took a few steps in 10 trials, and went on to relax 4. The search was for the whole molecule, and didn't look for its reactions, whose products may lie much lower. Starts were put in contact, so a barrier may lie between the gas and a structure here.", "known_errors": "Against 9 measured energies of hydrocarbons, N₂ and CO on graphite or graphene, r²SCAN+rVV10 passed our check. It missed them by 0.01 eV on average (3% of their mean), and changes between like cases by 0.02 eV (7%). The other methods' errors in the energies were 6% in rev-vdW-DF2 and 6% in RPBE-D3. None of those adsorbates had Al, so this case counts as unchecked. In 76 adsorptions of molecules on silicon and, less often, its oxide and nitride, mostly weak ones, the mean differences from our values corrected to CCSD(T) were 8% (0.05 eV) for r²SCAN+rVV10, 10% for rev-vdW-DF2, 12% for ωB97M-V, 15% for RPBE-D3 and 17% for HSE06-D3. In 70 random cases, two searches that were at least as thorough as this one differed by over 0.05 eV in five (by up to 1.2 eV, or about 50%), and in a sixth only one of them found a minimum with the molecule whole. So a lower structure is missed in a few per cent or more. In 25 cases, 1.3 to 2 times the area moved the energy by 0.02 eV on average (1%), and 0.19 at most. In 27 cases on nine crystalline faces, a slab half as thick again moved it by 0.01 eV on average (1%) and 0.08 at most, but on rutile TiO₂(110) the thickness moved it by up to 0.3 eV (12%).", "notes": ["The energies count from a single molecule, but its vapour can be largely dimers or larger clusters, from which it would bind less strongly."], "adsorption_energy_eV": {"r²SCAN+rVV10": -0.74, "rev-vdW-DF2": -0.73, "RPBE-D3": -0.86, "HSE06-D3": -1.11, "ωB97M-V": -0.9}, "agreement": "The 5 functionals agree on the sign. They span 0.38 eV, or 51% of r²SCAN+rVV10's value.", "log10_of_the_desorption_rate_per_s": {"about": "Only an estimate, which takes the binding energy for the barrier. Its prefactor of 1e16 per second is assumed, and could be off by two or three powers of ten. Each 0.1 eV of error in the energy is about another, and r²SCAN+rVV10 mostly binds too strongly, so the true rate is probably higher, and may lie outside the range. A reaction may come first.", "150 °C": {"r²SCAN+rVV10": 7, "range_over_the_functionals": [3, 7]}, "300 °C": {"r²SCAN+rVV10": 9, "range_over_the_functionals": [6, 10]}}, "in_r²SCAN+rVV10": {"geometry": {"about": "A bond here is a distance within 0.4 Å of the sum of two covalent radii, or 0.3 Å with H.", "binding": "No atom of it is within bonding distance of the surface, and it has no ordinary hydrogen bond.", "pair_that_comes_nearest_to_a_bond_ang": {"adsorbate Al to surface S": 3.02}, "height_of_its_lowest_Al_over_the_outermost_S_ang": 3.04, "largest_move_in_the_slab_but_for_H_ang": {"S": 0.02}, "shortest_distance_to_its_periodic_images_ang": 6.25}, "parts_of_the_energy_eV": {"straining_the_slab": 0.0, "straining_the_adsorbate": 0.06, "between_its_periodic_images_without_the_slab": 0.0, "joining_the_two_in_those_shapes": -0.8}, "rVV10's_term_within_the_whole_eV": -0.52, "bader_charges_e": {"net_on_the_adsorbate's_atoms": 0.0}, "dipole_of_the_free_adsorbate_debye": 0.01, "shift_of_the_vacuum_level_on_adsorption_eV": 0.12, "other_relaxed_structures": [{"binding": "No atom of it is within bonding distance of the surface, and it has no ordinary hydrogen bond.", "energy_from_the_same_zero_eV": -0.71}], "structure": {"about": "In Å, from the slab's nearest atom, with z along the outward normal.", "cell_ang": [[12.682, 0.0, 0.0], [-6.341, 10.983, 0.0], [0.0, 0.0, 24.0]], "adsorbate": ["Al -3.18 0.01 3.04", "C -5.35 -2.01 3.35", "C -3.83 -1.84 3.25", "H -5.66 -3.06 3.44", "H -5.76 -1.48 4.21", "H -5.87 -1.60 2.47", "H -3.42 -2.49 2.47", "H -3.37 -2.22 4.17", "C -3.83 2.90 3.34", "C -4.45 1.50 3.26", "H -3.24 3.14 2.46", "H -4.59 3.69 3.44", "H -3.16 2.99 4.20", "H -5.00 1.28 4.18", "H -5.22 1.47 2.48", "C -0.34 -0.87 3.35", "C -1.25 0.36 3.25", "H -0.60 -1.49 4.21", "H -0.44 -1.52 2.47", "H 0.72 -0.61 3.44", "H -0.89 1.04 2.47", "H -1.16 0.96 4.17"], "nearest_atoms_of_the_slab": ["S 0.00 0.00 0.00", "S -4.77 -2.75 0.00", "S -4.77 2.75 0.00", "S -1.59 2.75 0.01", "S -6.36 0.00 0.01", "S -1.59 -2.75 0.01", "S -3.18 0.00 0.02", "S -3.18 5.49 0.01", "S 1.58 -2.75 0.01", "S -7.94 -2.75 0.01", "S 1.58 2.75 0.01", "S -7.94 2.75 0.01", "S -3.18 -5.49 0.01"]}}, "orbital_levels_from_the_vacuum_eV": {"about": "A thin slab's edges differ from a thick crystal's, and may be those of either face. An empty level within 1.2 eV of the vacuum is left out.", "r²SCAN+rVV10": {"clean_slab_over_the_whole_zone": {"highest_filled": -5.95, "lowest_empty": -3.98}, "free_adsorbate": {"highest_filled": -5.91}, "clean_slab_on_the_mesh": {"highest_filled": -6.01, "lowest_empty": -3.9}, "with_the_adsorbate_on_the_mesh": {"highest_filled": -5.89, "lowest_empty": -4.01, "shares_of_those_on_the_adsorbate": [0.98, 0.0]}}, "HSE06": {"clean_slab_over_the_whole_zone": {"highest_filled": -6.12, "lowest_empty": -3.79}, "free_adsorbate": {"highest_filled": -6.54}, "clean_slab_on_the_mesh": {"highest_filled": -6.19, "lowest_empty": -3.69}, "with_the_adsorbate_on_the_mesh": {"highest_filled": -6.33, "lowest_empty": -3.84, "shares_of_those_on_the_adsorbate": [0.05, 0.0]}}}, "runs_below": "They are those on the slab with its adsorbate, and any that ran out of memory. The references' had like inputs, and are left out with their warnings. The first steps were stopped after six on purpose, which the DFT code can call a failure.", "run_times": ["relaxations with a learned potential, and not DFT (70 atoms): 34 s on one shared H100.", "search for poses with the learned potential PET-MAD-S 1.6.0 and D3 (70 atoms): 1,213 s on 16 vCPUs (Intel Xeon).", "r²SCAN+rVV10 first steps from several poses in the DFT code, 3 runs (70 atoms): 286 to 721 s each on 8 vCPUs (Intel Xeon).", "r²SCAN+rVV10 relaxation, 4 runs (70 atoms): 68 to 456 s each on 8 vCPUs (AMD EPYC, Intel Xeon).", "r²SCAN+rVV10 single point, 2 runs (70 atoms): 711 to 721 s each on 8 vCPUs (Intel Xeon).", "rev-vdW-DF2 and RPBE single points (70 atoms): 230 s on 8 vCPUs (Intel Xeon).", "HSE06 single point (70 atoms): 718 s on 8 vCPUs (AMD EPYC).", "run in the DFT code that needed more memory: 1,635 s on 8 vCPUs (Intel Xeon).", "ωB97M-V single point (70 atoms): 2,302 s on 16 vCPUs (Intel Xeon)."]}